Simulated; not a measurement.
{"formula": "Sb4PTe7", "space_group": "P-3m1", "property": "electric field gradients and quadrupole couplings", "method": {"name": "r²SCAN+rVV10", "program": "dft", "known_error": "In our tests on 74 crystals, 83 quadrupole couplings of various elements lay typically 10% from the measured ones, and within 25% four times in five, though small ones can be far off."}, "notes": ["The gradients are for atoms at rest. Vzz is the tensor's principal value of largest size. A coupling is the size of eQVzz/h, for the isotope's tabulated quadrupole moment Q (Stone, IAEA, INDC(NDS)-0833, 2021). A site's number counts its element's sites in the structure's order.", "Spin–orbit coupling is left out, which can move the gradients at and beside Sb and Te. In our tests it moved some heavy elements' by next to nothing, and Bi's in Bi₂Se₃ by over half."], "caution": "Some of these results are doubtful; see the notes after them.", "structure": {"cell": {"a": 4.299, "c": 23.227}, "sites": [["Sb", "2d", "1/3", "2/3", 0.1465], ["Sb", "2d", "1/3", "2/3", 0.4154], ["P", "1a", 0, 0, 0], ["Te", "1b", 0, 0, 0.5], ["Te", "2c", 0, 0, 0.2185], ["Te", "2d", "1/3", "2/3", 0.6576], ["Te", "2d", "1/3", "2/3", 0.936]], "relaxed_in": "r²SCAN+rVV10", "starting_structure": "a calculated one from the Alexandria database"}, "values": {"sites": {"Sb1": {"Vzz_1e21_V_per_m2": 1.17, "asymmetry": 0.0, "Vzz_axis": "along c", "isotope": "121Sb", "quadrupole_coupling_size_MHz": 15.3, "highest_NQR_line_MHz": 4.59}, "Sb2": {"Vzz_1e21_V_per_m2": 0.69, "asymmetry": 0.0, "Vzz_axis": "along c", "isotope": "121Sb", "quadrupole_coupling_size_MHz": 9.05, "highest_NQR_line_MHz": 2.71}, "P": {"Vzz_1e21_V_per_m2": null}, "Te1": {"Vzz_1e21_V_per_m2": 10.7, "asymmetry": 0.0}, "Te2": {"Vzz_1e21_V_per_m2": -4.62, "asymmetry": 0.0}, "Te3": {"Vzz_1e21_V_per_m2": -3.12, "asymmetry": 0.0}, "Te4": {"Vzz_1e21_V_per_m2": -4.53, "asymmetry": 0.0}}}, "ground_state": {"method": "r²SCAN+rVV10", "program": "dft", "energy_above_hull_meV_per_atom": 90, "magnetic_order": "none"}, "notes_on_the_results": {"notes": ["In 10²¹ V/m², Vzz comes out as −1.57 (asymmetry 0.00) at P. That isn't given as a value, since it changes much with the k-points.", "At Sb1, a coarser mesh of k-points changes the gradient by 18%.", "At Sb2, a coarser mesh of k-points changes the gradient by 22%.", "By Löwdin's projections, Sb1's p orbital along the axis of Vzz holds 0.95 electrons, and the two across it 0.96 each on average; Sb2's p orbital along the axis of Vzz holds 0.92 electrons, and the two across it 0.93 each on average. These counts move charge from anions to cations, so they compare only between sites with like neighbours, and to about 0.03 electron. In our tests an imbalance of under 0.2 electron followed the gradient poorly.", "At Te1, Te2, Te3 and Te4, a coarser mesh of k-points may change the gradient by up to a quarter, or by 0.04 × 10²¹ V/m² where it is small."]}, "run_times": {"this_property": ["r²SCAN+rVV10 single point with electric field gradients, 2 runs (12 atoms): 14 s (288 k-points) and 18 s (576 k-points) on 16 vCPUs (Intel Xeon).", "r²SCAN+rVV10 single point (12 atoms, 288 k-points): 23 s on 16 vCPUs (Intel Xeon).", "Together these used 15 vCPU-minutes."]}}